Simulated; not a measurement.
{"formula": "AgPbAsS3", "space_group": "P2_1/c", "property": "point defect", "of": {"defect": "N on S's site", "site": ["S", "4e", 0.381, 0.7159, 0.6434]}, "method": {"name": "HSE06 supercell at one k-point, with the atoms held where r²SCAN left them after a search in PBEsol, and corrected for its size", "program": "VASP 6.6.1, with our DFT code for the band gap and the permittivities, and pydefect 0.10.1 for the correction"}, "notes": ["Charges from +1 to −1 were calculated, in a supercell of 48 atoms whose images lie 9.6 Å apart. There, at one mean-value k-point, away from Γ, VASP relaxed twelve defect structures with PBEsol, and then, with r²SCAN, the best at each charge that the defect held. A relaxation stops, often at its first step in the second functional, once it is predicted to gain under 4 meV more in the first or 8 meV in the second, and that gain is counted. One that runs out of steps may have up to 50 meV left. The size correction (after Kumagai and Oba) uses a static permittivity of 19 to 32 by axis. Of three sites it is on the one that is lowest at a charge of −1, by 0.02 and 0.59 eV in PBEsol. Its other charges were started only there, and on another site its levels may differ.", "Only the nearest neighbours are listed, so longer bonds may be left out.", "The remaining notes are on the crystal's structure and ground state.", "r²SCAN puts Cu's and Ag's filled d levels too high, so such a compound's gap is typically 0.6 to 1.1 eV too narrow, and can close.", "With spin–orbit coupling a gap in r²SCAN is usually too narrow, so it needn't be nearer the real one than the gap without."], "caution": "Some of these results are doubtful; see the notes after them.", "values": {"host_band_gap_eV": 2.09, "stable_charges": [1, 0, -1], "transition_levels": [{"charges": "+1/0", "above_valence_band_eV": 0.12, "below_conduction_band_eV": 1.96}, {"charges": "0/-1", "above_valence_band_eV": 0.33, "below_conduction_band_eV": 1.75}]}, "structure": {"cell": {"a": 6.045, "b": 12.667, "c": 7.417, "beta": 90.12}, "sites": [["Ag", "4e", 0.1931, 0.2367, 0.3909], ["Pb", "4e", 0.2581, 0.5877, 0.3393], ["As", "4e", 0.2729, 0.5937, 0.8488], ["S", "4e", 0.0958, 0.1277, 0.6556], ["S", "4e", 0.2794, 0.0497, 0.1636], ["S", "4e", 0.381, 0.7159, 0.6434]], "relaxed_in": "r²SCAN", "starting_structure": "a measured one from the Crystallography Open Database"}, "ground_state": {"method": "r²SCAN", "program": "our DFT code", "energy_above_hull_meV_per_atom": 0, "magnetic_order": "none"}, "notes_on_the_results": {"notes": ["VASP then ran HSE06 on four of the defect's structures and on the perfect cell, with the atoms held. Those are the states that were stable in r²SCAN or might become so, and the hybrid hasn't tested any other charge. The valence-band top is the perfect cell's highest level, moved by r²SCAN's step from its k-point to the true top, and the gap of 2.1 eV is HSE06's by our DFT code. These values leave out spin–orbit coupling, which narrows the ground state's gap by 0.20 eV.", "As the Fermi level rises through the gap, the defect's charge goes from +1 to 0, then −1. (+1/0) lies 0.12 eV above the valence-band top and 1.96 eV below the conduction-band bottom. (0/−1) lies 0.33 eV above the valence-band top and 1.75 eV below the conduction-band bottom.", "Counting from the valence-band top, the study from r²SCAN's energies, in the same gap, has (+1/0) at 0.22 eV; (0/−1) at 0.42 eV.", "At a charge of −1, it has 1 As at 1.82 Å, 2 Pb at 2.38 Å and 1 Ag at 2.39 Å, where S had 1 As at 2.27 Å, 1 Ag at 2.66 Å and 2 Pb at 2.88 to 2.98 Å, and lies 0.3 Å off the site. At a charge of 0, with one unpaired electron and 38% of the atoms' spin on one N, it has 1 As at 1.82 Å, 1 Ag at 2.29 Å and 2 Pb at 2.44 Å, where S had 1 As at 2.27 Å, 1 Ag at 2.66 Å and 2 Pb at 2.88 to 2.98 Å, and lies 0.3 Å off the site. At a charge of +1, it has 1 As at 1.85 Å, 1 Ag at 2.15 Å and 2 Pb at 2.50 to 2.72 Å, where S had 1 As at 2.27 Å, 1 Ag at 2.66 Å and 2 Pb at 2.88 to 2.98 Å (of which 1 Ag is now 4.25 Å away), and lies 1.2 Å off the site.", "The charge 0 is stable by only 0.11 eV, which is within this method's error, so it may not be stable at all.", "The remaining notes are on the crystal's structure and ground state.", "The ground state's band edges weren't searched for again with spin–orbit coupling, so its gap with that may be too wide."], "on_the_method": {"known_error": "Only two deep acceptors' levels were checked, which were 0.06 and 0.13 eV deeper than measured."}}, "run_times": {"this_property": ["Our DFT code, r²SCAN single point (24 atoms, 18 k-points): 18 s on 4 vCPUs (Intel Xeon).", "Our DFT code, HSE06 single point with band energies (24 atoms, 18 k-points, bands at 3 k-points): 1.7 min on 32 vCPUs (Intel Xeon).", "Our DFT code, r²SCAN single point with band energies (24 atoms, 32 k-points, bands at 4 k-points): 9 s on 16 vCPUs (Intel Xeon).", "Our DFT code, r²SCAN DFPT Γ-point phonons, permittivity and Born charges with their ground state (24 atoms, 36 k-points, further k-points of its own for the field's response): 3.0 min on 16 vCPUs (Intel Xeon).", "pydefect, finite-size charge corrections, 20 runs: 2 to 5 s each on 4 vCPUs, summing to 61 s.", "Its runs, timed or not, include those on the perfect crystal, and the semilocal search for the defect's structures."]}}